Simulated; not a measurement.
{"formula": "K2TiS3", "space_group": "C2/c", "property": "orbital make-up of the electronic states", "method": {"name": "r²SCAN+rVV10, with Löwdin's projections of the states", "program": "our DFT code", "known_error": "In our tests on 61 crystals, our DFT code and VASP agreed within 0.05 eV on a centre and 1 point on a share nine times in ten, but another choice of orbitals often changes a share by 10 to 60% of itself, and typically moves a centre by 0.1 eV, or by 0.3 for an early metal's d and 0.7 for a metal's p."}, "notes": ["Our DFT code projects the states on free atoms' orbitals, made orthogonal by Löwdin's method, and our own script averages over energy, so counts and shares are approximate.", "A shell's centre is the mean energy of the middle 80% of its filled states, over all its element's atoms, and its marks are the means around their 10% and 90% points. Its count includes its share of the bonds, so a formally empty shell has one too.", "Energies are from the valence-band top, and states are counted down to −17 eV. A shell may have gaps between its marks, so its centre is a mean and needn't be a level. Weight in a distant band can pull a mark far out, and the centre too.", "The shares of the highest filled and the lowest empty state are means over any states that are degenerate with them. Those within 0.3 eV can differ, since a flatter band nearby can outweigh that state.", "The rest of the states lies in shells that aren't named, such as most elements' outer s, or in no orbital, as between the atoms. Most metals' empty p shells aren't projected on, so their neighbours' counts and shares take in part of that weight.", "The remaining notes are on the crystal's structure and ground state.", "The gap in r²SCAN+rVV10 is typically 20 to 30% too narrow, by our tests."], "structure": {"cell": {"a": 11.555, "b": 8.312, "c": 6.493, "beta": 93.18}, "sites": [["K", "8f", 0.1576, 0.1659, 0.2234], ["Ti", "4e", 0, 0.5849, 0.25], ["S", "4e", 0, 0.8505, 0.25], ["S", "8f", 0.1398, 0.4862, 0.4999]], "relaxed_in": "r²SCAN+rVV10", "starting_structure": "a calculated one from the Materials Project"}, "values": {"filled_shells": {"K 3p": {"electrons_per_atom": 6.0, "centre_eV": -13.3, "lower_mark_eV": -13.5, "upper_mark_eV": -13.1}, "Ti 3d": {"electrons_per_atom": 2.6, "centre_eV": null, "lower_mark_eV": null, "upper_mark_eV": -1.2}, "S 3p": {"electrons_per_atom": 4.9, "centre_eV": -1.92, "lower_mark_eV": -3.3, "upper_mark_eV": -0.6}}, "shares_within_0.3_eV_of_the_valence_band_top_percent": {"S 3p": 89, "Ti 3d": 8, "the rest": 3}, "shares_within_0.3_eV_of_the_conduction_band_bottom_percent": {"Ti 3d": 81, "S 3p": 10, "the rest": 8}, "shares_of_the_highest_filled_state_percent": {"S 3p": 93, "Ti 3d": 5, "the rest": 2}, "shares_of_the_lowest_empty_state_percent": {"Ti 3d": 82, "S 3p": 9, "the rest": 10}}, "ground_state": {"method": "r²SCAN+rVV10", "program": "our DFT code", "energy_above_hull_meV_per_atom": 0, "magnetic_order": "none"}, "notes_on_the_results": {"notes": ["Part of Ti 3d lies far down, among the s bands, which pull its lower mark down to −6.7 eV, and can pull its centre too, which comes out at −2.33 eV, so neither is given as a value.", "The highest energy at which K 3p holds most of the states is −13.16 eV, and the next band begins 0.50 eV above that."]}, "run_times": {"this_property": ["Our DFT code, r²SCAN+rVV10 single point with density of states (12 atoms, 4×4×4 k-mesh, 9×9×9 k-mesh for the density of states): 31 s on 16 vCPUs (AMD EPYC)."]}}